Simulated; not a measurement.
{"formula": "LaRu2", "space_group": "P6_3/mmc", "property": "magnetic ground state among collinear orders", "method": {"name": "r²SCAN", "program": "dft", "known_error": "On metals with no moment on V to Ni or in an f shell in our tests, it told rightly whether a magnet has a net moment or is an antiferromagnet in 4 of 7, gave moments to 7 of 18 that have no magnetic order, and made weak magnets' moments several times too large. Its competing phases and elements may have used any of our builds. Put on one zero, their energies agreed within 0.13 meV per atom in nine of ten, but about one magnetic run in fifty ended in another state."}, "values": {"magnetic_order": "none", "kind_of_order_is_decided_in_this_method": true, "net_moment_μB_per_formula_unit": 0.0}, "structure": {"cell": {"a": 5.304, "c": 9.275}, "sites": [["La", "4f", "1/3", "2/3", 0.0695], ["Ru", "2a", 0, 0, 0], ["Ru", "6h", 0.8313, 0.6626, 0.25]], "relaxed_in": "r²SCAN", "starting_structure": "a calculated one from the Open Quantum Materials Database"}, "ground_state": {"method": "r²SCAN", "program": "dft", "energy_above_hull_meV_per_atom": 38}, "notes_on_the_results": {"notes": ["No lower state came from starting with parallel or opposed spins."]}}